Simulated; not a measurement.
{"formula": "Sc0.233Sr0.767Ge", "space_group": "Cmcm", "property": "random alloy", "of": {"alloy": "Sc1-xSrxGe", "x": 0.767}, "method": {"name": "r²SCAN on a special quasirandom cell of 60 atoms, at 0 K and without the entropy of mixing", "program": "The DFT code, and icet 4.0 for the arrangement", "known_error": "We have no test on such alloys, and in our tests on eight alloys of two metals, the mixing energy missed the measured or fitted one by 17 meV per atom on average, and by 48 in Cu–Au."}, "notes": ["Neither end member was found to have moments, and the cell was calculated without spin.", "The formation energy is relative to hcp Sc (ferromagnetic in r²SCAN, unlike the real metal; the moments lower that metal by about 40 meV per Sc atom), fcc Sr (ferromagnetic in r²SCAN, unlike the real metal; the moments lower that metal by about 8 meV per Sr atom) and diamond Ge."], "values": {"mixing_energy_meV_per_atom": 102.9, "interaction_parameter_eV_per_shared_site": 1.151, "formation_energy_eV_per_atom": -0.659, "density_g_per_cm3": 4.69, "volume_Å3_per_atom": 26.6, "volume_above_vegards_law_percent": 1.2}, "structure": {"cell": {"a": 4.587, "b": 11.237, "c": 4.129}, "sites": [[{"Sc": 0.233, "Sr": 0.767}, "4c", 0, 0.1354, 0.25], ["Ge", "4c", 0, 0.4228, 0.25]], "relaxed_in": "r²SCAN", "starting_structure": "one between the relaxed ScGe and SrGe, both begun in the structure of ScGe, which is a calculated one from the Materials Project"}, "ground_state": {"method": "r²SCAN", "program": "dft", "energy_above_hull_meV_per_atom": 103}, "notes_on_the_results": {"notes": ["The mixing energy takes the end members on the cell's own k-points, and would be 103.1 meV per atom with them on their usual meshes. In our tests on small cells of metals, the k-points left errors of up to 4 meV per atom in the mixing energy.", "The structure is the supercell's average, in ScGe's symmetry, and the atoms lie up to 0.77 Å from its sites. A learned potential took the relaxation's first steps, and DFT finished it."]}, "run_times": {"this_property": ["r²SCAN single point, 10 runs (4 atoms): from 4 s (400 k-points, light settings) to 51 s (960 k-points) on 4 vCPUs, summing to 2.3 min.", "r²SCAN single point (60 atoms, 4×4×4 k-mesh): 3.8 min on 16 vCPUs (AMD EPYC).", "r²SCAN relaxation, 4 runs (4 atoms): from 6 s (480 k-points, 5 steps) to 13 s (336 k-points, 5 steps) on 4 vCPUs (AMD EPYC), summing to 38 s.", "r²SCAN relaxation, 3 runs: from 9 s (4 atoms, 2,880 k-points, 5 steps) to 1.9 min (60 atoms, 3×3×3 k-mesh, 2 steps) on 16 vCPUs (AMD EPYC), summing to 2.4 min.", "r²SCAN single point with band energies, 4 runs (4 atoms): from 8 s (384 k-points, bands at 25 k-points) to 25 s (576 k-points, bands at 462 k-points) on 4 vCPUs, summing to 62 s.", "r²SCAN single point with band energies (4 atoms, 384 k-points, bands at 1,075 k-points): 12 s on 16 vCPUs (AMD EPYC).", "The learned potential PET-MAD, first guess at the structure, which DFT may not use (4 atoms): 12 s on 4 vCPUs (AMD EPYC).", "The learned potential PET-MAD, relaxations of the shaken end members, with the choice of their supercell (60 atoms): 23 s on 4 vCPUs (Intel Xeon).", "icet and the learned potential PET-MAD, search for a special quasirandom structure, and its relaxation to start DFT from (60 atoms): 38 s on 4 vCPUs (Intel Xeon).", "r²SCAN relaxation, unconverged, 2 runs (60 atoms, 3×3×3 k-mesh): 6.0 min (6 steps) and 7.0 min (7 steps) on 16 vCPUs (AMD EPYC).", "Together these used 5.5 vCPU-hours.", "Its runs, timed or not, include those on its pure end members."]}}